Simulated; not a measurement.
{"formula": "Ag7TaS6", "space_group": "Pc", "property": "spin–orbit splittings at the band edges", "method": {"name": "r²SCAN with spin–orbit coupling", "program": "dft", "known_error": "In our tests on 11 semiconductors with no atom heavier than tellurium, r²SCAN's split-off energies were typically 5% under the measured ones (in Carrier and Wei, arXiv:cond-mat/0403409), while its gaps are usually too narrow, and its spin splittings have had only one test against measurement (Sakano et al., arXiv:1205.3005)."}, "notes": ["The bands, and so the gap, were made self-consistent with spin–orbit coupling, with no atom moved.", "Coordinates of k are in the reciprocal axes of the conventional cell.", "The remaining notes are on the crystal's structure and ground state.", "r²SCAN puts Cu's and Ag's filled d levels too high, so such a compound's gap is typically 0.6 to 1.1 eV too narrow, and can close."], "caution": "The crystal's structure or ground state is in some doubt; see the notes after the results.", "structure": {"cell": {"a": 7.75, "b": 7.264, "c": 13.249, "beta": 126.58}, "sites": [["Ag", "2a", 0, 0.0147, 0], ["Ag", "2a", 0.0302, 0.4277, 0.9606], ["Ag", "2a", 0.2802, 0.4695, 0.7588], ["Ag", "2a", 0.4436, 0.1406, 0.9361], ["Ag", "2a", 0.6183, 0.2134, 0.7972], ["Ag", "2a", 0.8293, 0.344, 0.5662], ["Ag", "2a", 0.9599, 0.0347, 0.1987], ["Ta", "2a", 0.5727, 0.2479, 0.2615], ["S", "2a", 0.4624, 0.2341, 0.3892], ["S", "2a", 0.4212, 0.0115, 0.1198], ["S", "2a", 0.443, 0.4931, 0.6381], ["S", "2a", 0.8188, 0.273, 0.0325], ["S", "2a", 0.9391, 0.2471, 0.3629], ["S", "2a", 1.0669, 0.2691, 0.7964]], "relaxed_in": "r²SCAN", "starting_structure": "a measured one from the Crystallography Open Database"}, "values": {"r²SCAN_gap_without_the_coupling_eV": 1.1, "r²SCAN_gap_with_the_coupling_eV": 1.09, "valence_top_at": "near k = (0.03, 0, −0.29)", "conduction_bottom_at": "Γ", "valence_spin_splitting_meV": 12, "conduction_spin_splitting_meV": 0, "conduction_spin_splitting_coefficient_α_eV_Å": "under 0.05"}, "ground_state": {"method": "r²SCAN", "program": "dft", "energy_above_hull_meV_per_atom": 8, "magnetic_order": "none"}, "notes_on_the_results": {"notes": ["Without the coupling, neither edge is a threefold level that lies clear of the other bands, so no split-off energy is given.", "Spins at the valence edge: the band's two branches lie 12 meV apart. The edge lies 0.144 Å⁻¹ from the zone-boundary point k = (0, 0, 0.5), where time reversal makes them meet, and 35 meV higher than the band there. That is more than the splitting, so the edge has been moved by something else, and no linear coefficient describes it. Close to that point the band's branches part by 2αk, with α of 0.44 eV Å roughly along [3 0 2] and next to nothing across it, which doesn't count as the edge's.", "Spins at the conduction edge: the band's two branches lie within 1 meV of each other. Near Γ they have no splitting that is linear in k, or one with a coefficient under 0.05 eV Å. The fit gives about 0.036, which is too small to be resolved here.", "The remaining notes are on the crystal's structure and ground state.", "The crystal's relaxation moved far from the starting structure.", "Learned potentials relaxed some other structures of this formula and put them higher, and DFT didn't calculate them, so one may still be lower."]}, "run_times": {"this_property": ["r²SCAN+SOC single point with band energies (28 atoms, 18 k-points, with a search for the band edges over many further k-points): 4.3 min on 16 vCPUs (AMD EPYC)."]}}